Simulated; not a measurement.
{"material": "amorphous Si₄₉H₄₀N₁₁ at 1.806 g/cm³", "nominal_atomic_percent": {"H": 40.0, "N": 11.0, "Si": 49.0}, "how_its_cells_were_made": "Learned potentials (NEPs) cooled 6 melts of about 138 atoms (starting temperature 2500 to 3000 K) at 5.5 to 360 K/ps, at the stated density. Of several coolings of each, the amorphous one of lowest energy was annealed by the learned potential PET-MAD. The amorphous ones were 4 from NEP89 and 2 from the NEP fitted to PBEsol. VASP, in r²SCAN+rVV10 without spin, then relaxed each glass's atoms at 0 K. Springs hindered gas molecules from forming while it was hot. The density is an input. So fast a quench leaves far more dangling bonds than a real film has, and the composition may really crystallise or unmix.", "cells": 6, "density": {"method": "It's an input.", "g_per_cm3": 1.81}, "pressure": {"method": "The static pressure at that density, in r²SCAN+rVV10 by our DFT code.", "known_error": "It was within 1.5 GPa of VASP's in 19 films. It depends on the quench, and isn't a prediction of a deposited film's stress.", "gpa": 0.6}, "thermal_conductivity": {"method": "Calculated by the harmonic theory of Allen and Feldman, in r²SCAN+rVV10 without spin, by our plane-wave PAW DFT code. That relaxed each cell's atoms again at its volume, to 0.003 eV/Å, and found its force constants by perturbation theory, at 500 eV and the k-point (¼, ¼, ¼). They were interpolated to 4×4×4 wavevectors, with the long-ranged forces of the Born charges. Those forces are left out in cell 6, and the levels there are smeared by 0.05 eV. A mode's diffusivity sums its couplings to the others by the heat flux, and we gave that sum's delta function a Gaussian's standard deviation of 1.1 to 1.2 meV, which is four spacings of the lower half of the modes. The modes have Bose–Einstein statistics, and the structure is frozen at every temperature. Anharmonicity, the long free paths of sound waves, any electrons' heat and a film's interfaces are left out.", "known_error": "It failed its check, and can read far too low. For 17 films of silicon nitride, silicon and carbon at room temperature, it gave a median 0.7 of the measured value, and 0.4 to 1.0 for eight in ten. It told them apart no better than one constant does. Hydrogenated silicon came out at a third of the measured value, and a bulk diamond-like carbon at under a tenth. Three carbon films read 0.8 to 1.5 at room temperature, and 0.4 to 0.9 at 100 K.", "numerical_tests": "In tests on ten networks' cells, more k-points moved the value at 300 K by 1% or less, and the Born charges' forces by up to 3%. Twice the atoms raised silicon's by 11%. VASP's force constants, with our own sum, agreed within about 1% in one cell.", "cautions": ["Some of these results are doubtful; see the notes after them."], "at_300_k_w_per_m_k": 0.426, "its_standard_error_over_the_cells": 0.006, "by_cell_at_300_k_w_per_m_k": {"1": 0.442, "2": 0.406, "3": 0.442, "4": 0.43, "5": 0.428, "6": 0.409}, "thermal_diffusivity_at_300_k_mm2_per_s": 0.26, "by_temperature_w_per_m_k": {"100 K": 0.259, "150 K": 0.33, "200 K": 0.375, "250 K": 0.405, "300 K": 0.426, "400 K": 0.452, "500 K": 0.467, "600 K": 0.475}, "notes_on_the_results": {"cautions": ["In cell 6, some interpolated modes away from Γ are imaginary, and are left out.", "Cell 6: Its response to a field was very uneven, or off by over 10% by the program's estimate, so it was run again without the field."]}}, "minimum_thermal_conductivity": {"method": "Cahill and Pohl's formula, for comparison, with the speeds of sound from Voigt's averages of VASP's r²SCAN+rVV10 elastic constants. For those a learned potential proposed how the ions follow a strain.", "known_error": "For 17 films, the value at 300 K was a median 0.75 of the measured one, and 0.55 to 1.5 for eight in ten. It told them apart no better than one constant does.", "longitudinal_and_transverse_speeds_km_per_s": [5.74, 3.34], "at_300_k_w_per_m_k": 1.0, "at_high_temperature_w_per_m_k": 1.2}, "thermodynamics": {"method": "Our harmonic sums over the same r²SCAN+rVV10 modes of our DFT code, at constant volume.", "known_error": "They weren't checked against measurements. They leave out anharmonicity, expansion, the glass transition and the configurational entropy.", "heat_capacity_j_per_g_k": {"100 K": 0.327, "150 K": 0.51, "200 K": 0.669, "250 K": 0.8, "300 K": 0.906, "400 K": 1.06, "500 K": 1.16, "600 K": 1.23}, "vibrational_entropy_at_300_k_j_per_k_and_mole_of_atoms": 13.6, "zero_point_energy_mev_per_atom": 134.0}, "vibrations": {"method": "Our sums over the same harmonic r²SCAN+rVV10 modes and Allen–Feldman diffusivities of our DFT code, with the cells pooled. A participation ratio is 1 where all atoms share a mode's energy equally.", "known_error": "They weren't checked against measurements. In four cells of various glasses, VASP's wavenumbers agreed within about 5 cm⁻¹ (root mean square). So small a cell describes the lowest band poorly, and overstates a localised mode's participation ratio.", "columns": ["per cent of the modes", "their mean diffusivity in mm²/s", "per cent of the conductivity at 300 K", "their mean participation ratio at Γ", "per cent of the infrared intensity at Γ, by the Born charges of cells 1, 2, 3, 4 and 5"], "by_wavenumber_per_cm": {"0 to 200": [19.2, 0.501, 63.0, 0.3, 0.9], "200 to 400": [18.5, 0.231, 24.5, 0.28, 2.9], "400 to 600": [20.9, 0.095, 8.9, 0.19, 8.1], "600 to 800": [14.1, 0.059, 2.5, 0.08, 26.4], "800 to 1000": [11.2, 0.053, 1.0, 0.09, 36.6], "1000 to 1200": [1.9, 0.02, 0.0, 0.04, 5.7], "1200 to 1400": [0.2, 0.001, 0.0, 0.02, 0.1], "1400 to 1600": [0.4, 0.001, 0.0, 0.02, 0.3], "1600 to 1800": [0.2, 0.0, 0.0, 0.02, 0.0], "1800 to 2000": [0.1, 0.004, 0.0, 0.01, 0.8], "2000 to 2200": [7.2, 0.005, 0.0, 0.01, 11.6], "2200 to 2400": [4.7, 0.007, 0.0, 0.02, 5.2], "3200 to 3400": [0.1, 0.0, 0.0, 0.01, 0.3], "3400 to 3600": [1.0, 0.0, 0.0, 0.01, 0.8], "3600 to 3800": [0.2, 0.0, 0.0, 0.02, 0.2]}}, "dielectric_response": {"method": "Perturbation theory in r²SCAN+rVV10 by our DFT code, on a shifted 2×2×2 mesh, with the ions' part from the harmonic modes at Γ. One soft mode can dominate that part in a cell, so these are medians over cells 1, 2, 3, 4 and 5.", "known_error": "These weren't checked against measurements, and defect levels in a quenched cell's gap can inflate them. In 16 cells the electronic constant was a median 7% above that of a method in VASP, and the static one 11%.", "electronic_dielectric_constant": 6.63, "static_dielectric_constant": 8.42, "mean_born_charges_e": {"H": -0.41, "N": -2.55, "Si": 0.91}}, "notes_on_the_results": {"remarks": ["The cells together hold free molecules, which a real film might lose: 1 H3N, 1 H4N."]}, "run_times": ["r²SCAN+rVV10 relaxation, perturbation theory with a field and Allen–Feldman sums in our DFT code, 6 runs (137 to 141 atoms): 1,973 to 3,652 s each on 16 vCPUs (AMD EPYC).", "r²SCAN+rVV10 relaxation, perturbation theory and Allen–Feldman sums in our DFT code (138 atoms): 1,818 s on 16 vCPUs (AMD EPYC)."]}